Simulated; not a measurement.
{"what": "The passage of one Ta atom through monolayer 1H-WSe₂ with two Se vacancies, one in each face and as close as they can be.", "series": ["Metals through monolayer 1H-WSe₂ with two Se vacancies, one in each face and as close as they can be (the metal changes)", "Ta through openings in monolayer 1H-WSe₂ (the opening changes)", "Ta through sheets with two chalcogen vacancies, one in each face and as close as they can be (the sheet changes)"], "method": "Plane-wave PAW DFT in our DFT code, with a smooth cutoff about 450 eV, Gaussian smearing of 0.01 eV, a dipole correction and a search for lower electronic states at each minimum and top. Structures, and every value that names no other method, are from r²SCAN+rVV10 on Γ alone, at its own lattice constant. The values of HSE06+rVV10, rev-vdW-DF2, RPBE are single points at those structures, and not their own minima or saddles. HSE06's rVV10 has our DFT code's own fitted damping. RPBE has no dispersion. Each value under energies includes the change that r²SCAN+rVV10 gave on a Γ-centred 3×3 k-mesh. The periodic cell is neutral, with one guest, and the sheet free-standing, with no substrate, metal film or field. Energies are static, with no zero-point or thermal terms, and with collinear spin and no spin–orbit coupling.", "search": "The learned potential PET-MAD-S 1.6 proposed the structures: it dropped the atom on up to ten spots of each face (or of one, where they're alike) and put it at 16 random places in the sheet, all within 2.5 Å of the defect's middle, and relaxed 13 ways through, of which 3 had their minima relaxed in DFT. The minima and tops given here were then relaxed in r²SCAN+rVV10, with every atom free and the cell fixed, the tops by a climbing elastic band. The atom was also dropped into the widest channel in r²SCAN+rVV10 itself. The path is the lowest over all those hops, which may be joined through copies by symmetry. Hops that looked far lower than the highest weren't climbed. No path was tried on which the atom stays behind in place of one of the sheet's, so a lower route may exist.", "lab_check": "The barriers are unchecked, as we found no measured one for a metal's passage through a known opening. Against related measurements, mostly on supported sheets or bulk crystals, r²SCAN+rVV10 missed two of our marks. Taking a top under the free atom's energy plus 0.3 eV as passable, it gave 4 of 5 reported outcomes (3 of them inferred with DFT's help), but not the only one that was blocked, Au at bilayer silica. For K on graphene it gave a binding 46% (0.46 eV) stronger, and a height just over 7% lower, than those on graphite, against marks of 25% and 7%. It met our marks on 6 bond lengths in graphene's holes (1.2% off on average; 4 are EXAFS fits of N-doped carbon powders) and on adatoms' sites and magnetism (5 of 6 right, but not Co's site).", "known_errors": "The search can miss a lower path or minimum. A second one, with other random starts and twice the effort, moved 5 of 58 random cases' barriers by over 0.1 eV: one down by 0.4 eV (53%), and four up by 8 to 14%. Another learned potential led DFT to a barrier over 0.1 eV lower in 2 of 27 (by 4 to 5%), and to such a deeper minimum in 1 of 28 (by 7% of its binding). Cells about twice as large moved 10 barriers by 0.05 eV on average (1.5% of their mean, but 45% of the smallest), and their binding energies by up to 7%, though the cases that depend most on the k-mesh weren't among them. In 4 cases VASP, on the same structures, differed by up to 0.02 eV in the barrier (at most 8%) and up to 0.13 eV in the binding energy (29% of that one).", "definitions": "A minimum counts if the guest has pulled none of the sheet's atoms from its place and lies within 3.3 Å of the defect's axis, or else only where no other was found. A landing is the lowest such one that an atom dropped from that side relaxed into, which can lie within the sheet, or at which the proposed paths stopped at over 2.2 Å from the middle on that side, if the way from there has the same top. A barrier is the path's top over that landing, so it leaves out the energy to get away again afterwards. The binding energy is the free atom's and the empty sheet's, less that of the deepest minimum that counts, which needn't lie on the path. A height is over the sheet's middle plane, as that lies about the atom. The solid metal is bcc Ta.", "empty_sheet": {"cell": "W27Se52", "unstrained_lattice_constant_A": 3.299, "faces_are_alike": true, "widest_straight_channel_radius_to_the_nuclei_A": 1.79, "cell_moment_muB": {"r²SCAN+rVV10": 0.0, "HSE06+rVV10": 0.0, "rev-vdW-DF2": 0.0, "RPBE": 0.0}, "highest_filled_and_lowest_empty_level_from_the_upper_vacuum_eV": {"r²SCAN+rVV10": [-5.39, -4.09], "HSE06+rVV10": [-5.62, -3.93]}, "about": "This is the lowest form that was found from starts near the plain cut. One whose atoms have hopped to other sites could be lower.", "largest_move_as_the_opening_relaxed_A": 0.29}, "free_atom_moment_muB": {"r²SCAN+rVV10": 3.0, "HSE06+rVV10": 3.0, "rev-vdW-DF2": 3.0, "RPBE": 3.0}, "outcome": "In r²SCAN+rVV10 the opening holds the atom 4.0 eV more tightly than the perfect sheet does, so getting away costs more than passing.", "energies": {"barrier_from_above_eV": {"r²SCAN+rVV10": 2.16, "HSE06+rVV10": 1.98, "rev-vdW-DF2": 2.29, "RPBE": 2.38}, "binding_energy_eV": {"r²SCAN+rVV10": 6.03, "HSE06+rVV10": 6.23, "rev-vdW-DF2": 5.98, "RPBE": 5.01}, "top_over_the_free_atom_eV": {"r²SCAN+rVV10": -3.87, "HSE06+rVV10": -4.25, "rev-vdW-DF2": -3.69, "RPBE": -2.63}, "deepest_minimum_over_the_solid_metal_eV": {"r²SCAN+rVV10": 2.27}, "top_over_the_solid_metal_eV": {"r²SCAN+rVV10": 4.43}, "deepest_minimum_over_an_adatom_on_the_perfect_sheet_eV": {"r²SCAN+rVV10": -4.04, "HSE06+rVV10": -4.38, "rev-vdW-DF2": -4.16, "RPBE": -3.82}, "top_over_an_adatom_on_the_perfect_sheet_eV": {"r²SCAN+rVV10": -1.89, "HSE06+rVV10": -2.4, "rev-vdW-DF2": -1.87, "RPBE": -1.44}}, "agreement": {"barrier_from_above": "The 4 functionals span 0.40 eV (19% of r²SCAN+rVV10's value), and agree on the sign.", "binding_energy": "The 4 functionals span 1.22 eV (20% of r²SCAN+rVV10's value), and agree on the sign.", "top_over_the_free_atom": "The 4 functionals span 1.62 eV (42% of r²SCAN+rVV10's value), and agree on the sign."}, "rates": {"about": "log₁₀ of the passages a second of an atom at the upper landing, by Arrhenius's law with an assumed, and not calculated, attempt frequency of 10¹³ per second. It leaves out getting away on the far side, and the atom's leaving by easier ways.", "at_100_C": {"r²SCAN+rVV10": -16.2, "HSE06+rVV10": -13.7, "rev-vdW-DF2": -17.9, "RPBE": -19.1, "spread_in_decades": 5.4}, "at_400_C": {"r²SCAN+rVV10": -3.2, "HSE06+rVV10": -1.8, "rev-vdW-DF2": -4.1, "RPBE": -4.8, "spread_in_decades": 3.0}}, "landing_from_above": {"height_A": 1.76, "nearest_neighbours_A": {"W": [2.52, 2.52, 2.62], "Se": [2.91, 2.91]}, "guest_hirshfeld_moment_muB": 0.06, "guest_bader_charge_e": 0.75, "sheet_bonds_opened": ["W–W from 2.80 to 3.39 Å"], "largest_move_of_a_sheet_atom_A": 0.3, "cell_moment_muB": {"r²SCAN+rVV10": 1.0, "HSE06+rVV10": 1.0, "rev-vdW-DF2": 1.0, "RPBE": 1.0}, "highest_filled_and_lowest_empty_level_from_the_upper_vacuum_eV": {"r²SCAN+rVV10": [-4.44, -3.95], "HSE06+rVV10": [-4.69, -3.78]}}, "top_of_the_path": {"height_A": 0.0, "nearest_neighbours_A": {"Se": [2.44, 2.44, 2.81, 2.81], "W": [2.54, 2.68, 2.92, 3.25, 3.38]}, "guest_hirshfeld_moment_muB": 0.16, "guest_bader_charge_e": 1.31, "sheet_bonds_opened": ["Se–W from 2.54 to 4.49 Å", "Se–W from 2.54 to 4.49 Å"], "sheet_bonds_made": ["Se–W from 3.92 to 2.57 Å", "Se–W from 3.92 to 2.57 Å"], "largest_move_of_a_sheet_atom_A": 1.56, "cell_moment_muB": {"r²SCAN+rVV10": 1.0, "HSE06+rVV10": 1.0, "rev-vdW-DF2": 1.0, "RPBE": 1.0}, "highest_filled_and_lowest_empty_level_from_the_upper_vacuum_eV": {"r²SCAN+rVV10": [-4.93, -4.43], "HSE06+rVV10": [-5.23, -4.32]}, "energy_of_bending_the_sheet_alone_eV": 6.38}, "path": {"about": "From above to below, in r²SCAN+rVV10, without the finer mesh. Energies count from the landing from above, and the images' include the smearing's entropy.", "steps": [{"minimum_eV": 0.0, "height_A": 1.76, "nearest_neighbours_A": {"W": [2.52, 2.52, 2.62], "Se": [2.91, 2.91]}}, {"hop": "climbed", "top_eV": 1.21, "images_height_A": [1.76, 1.87, 1.71, 1.41, 1.09], "images_eV": [0.0, 0.62, 1.13, 1.21, 0.91], "images_cell_moment_muB": [1.0, 1.0, 1.0, 1.0, 1.0]}, {"minimum_eV": 0.91, "height_A": 1.09, "nearest_neighbours_A": {"W": [2.5, 2.61, 2.89, 3.3], "Se": [2.55, 2.65, 2.69, 2.72]}}, {"hop": "climbed", "top_eV": 2.09, "images_height_A": [1.09, 0.93, 0.42, 0.14, 0.0, -0.0], "images_eV": [0.91, 1.71, 1.89, 1.93, 2.09, 1.82], "images_cell_moment_muB": [1.0, 1.0, 1.0, 1.0, 1.0, 1.0]}, {"minimum_eV": 1.82, "height_A": -0.0, "nearest_neighbours_A": {"Se": [2.43, 2.43, 2.67, 2.67], "W": [2.44, 2.83, 2.85, 3.08, 3.17]}}, {"hop": "climbed", "top_eV": 2.09, "images_height_A": [-0.0, 0.0, -0.09, -0.26, -0.58, -0.98, -1.09], "images_eV": [1.82, 2.09, 1.98, 1.82, 1.97, 1.55, 0.91], "images_cell_moment_muB": [1.0, 1.0, 1.0, 1.0, 1.0, 1.0, 1.0], "its_dips_relaxed": [{"minimum_eV": 1.82, "height_A": -0.26, "nearest_neighbours_A": {"Se": [2.46, 2.47, 2.72, 2.88, 3.1], "W": [2.49, 2.54, 2.8, 3.31]}}]}, {"minimum_eV": 0.91, "height_A": -1.09, "nearest_neighbours_A": {"W": [2.5, 2.61, 2.89, 3.3], "Se": [2.55, 2.65, 2.69, 2.72]}}, {"hop": "climbed", "top_eV": 1.21, "images_height_A": [-1.09, -1.41, -1.71, -1.87, -1.76], "images_eV": [0.91, 1.21, 1.12, 0.61, 0.0], "images_cell_moment_muB": [1.0, 1.0, 1.0, 1.0, 1.0]}, {"minimum_eV": 0.0, "height_A": -1.76, "nearest_neighbours_A": {"W": [2.52, 2.52, 2.62], "Se": [2.91, 2.91]}}], "crosses_this_far_from_the_axis_A": 2.3, "higher_paths_tops_eV": [2.47, 2.53]}, "structures": {"about": "Cartesian positions in Å, from r²SCAN+rVV10, of the guest and of 24 of the sheet's atoms about its way.", "cell": [[14.846, 8.572, 0.0], [-14.846, 8.572, 0.0], [0.0, 0.0, 17.0]], "empty": ["W 3.25 -1.87 0.00", "W 1.40 0.81 0.00", "Se 3.16 0.02 1.65", "Se 3.16 0.02 -1.65", "W 4.89 0.95 0.00", "W -1.40 0.81 0.00", "Se -1.59 2.73 1.65", "Se -1.59 2.73 -1.65", "W 0.00 3.75 0.00", "Se 1.59 2.73 1.65", "Se 1.59 2.73 -1.65", "Se 0.00 5.68 1.66", "Se 0.00 5.68 -1.66", "W 3.27 3.76 0.00", "Se 4.93 2.85 1.66", "Se 4.93 2.85 -1.66", "W -3.25 -1.87 0.00", "Se -1.56 -2.74 1.65", "Se -1.56 -2.74 -1.65", "W 0.00 -1.62 0.00", "Se 1.56 -2.74 1.65", "Se 1.56 -2.74 -1.65", "Se -3.16 0.02 1.65", "Se -3.16 0.02 -1.65"], "landing_from_above": ["Ta 0.00 0.34 1.76", "W 3.31 -1.87 -0.01", "W 1.69 0.85 -0.03", "Se 3.31 0.00 1.67", "Se 3.32 -0.06 -1.75", "W 4.95 0.94 -0.03", "W -1.69 0.85 -0.03", "Se -1.62 2.75 1.70", "Se -1.61 2.78 -1.67", "W 0.00 3.75 0.01", "Se 1.62 2.75 1.70", "Se 1.61 2.78 -1.67", "Se 0.00 5.68 1.67", "Se 0.00 5.68 -1.64", "W 3.28 3.76 0.00", "Se 4.95 2.84 1.65", "Se 4.94 2.85 -1.68", "W -3.31 -1.87 0.00", "Se -1.62 -2.73 1.69", "Se -1.60 -2.73 -1.64", "W 0.00 -1.66 0.07", "Se 1.62 -2.73 1.69", "Se 1.60 -2.73 -1.64", "Se -3.31 0.00 1.67", "Se -3.32 -0.06 -1.75"], "top_of_the_path": ["Ta 1.54 1.77 0.00", "W 3.53 -1.96 0.00", "W 1.26 -0.75 0.00", "Se 3.07 0.10 1.64", "Se 3.07 0.10 -1.64", "W 4.84 1.06 0.00", "W -1.42 0.43 0.00", "Se -1.33 2.57 1.55", "Se -1.33 2.57 -1.55", "W 0.15 4.07 0.00", "Se 1.77 3.30 1.89", "Se 1.77 3.30 -1.89", "Se 0.02 5.90 1.71", "Se 0.02 5.90 -1.71", "W 3.39 4.03 0.00", "Se 4.95 2.94 1.67", "Se 4.95 2.94 -1.67", "W -3.38 -2.00 0.00", "Se -1.91 -3.02 1.85", "Se -1.91 -3.02 -1.85", "W -0.55 -2.29 0.00", "Se 1.51 -2.69 1.65", "Se 1.51 -2.69 -1.65", "Se -3.16 -0.10 1.68", "Se -3.16 -0.10 -1.68"]}, "run_times": ["relaxation with r²SCAN+rVV10 in our DFT code (3 atoms): 8 s on 8 vCPUs (AMD EPYC).", "starting structures, relaxed by the learned potential PET-MAD-S 1.6 (79 atoms): 44 s on 4 vCPUs (AMD EPYC).", "r²SCAN+rVV10 relaxations in our DFT code, with searches for lower electronic states, 29 runs (79 to 80 atoms): 139 to 885 s each on 16 vCPUs (AMD EPYC, Intel Xeon).", "a search for resting places and paths, by the learned potential PET-MAD-S 1.6 (80 atoms): 2,132 s on 8 vCPUs (AMD EPYC).", "r²SCAN+rVV10 climbing elastic band in our DFT code, with a search for lower electronic states at its top, 7 runs (80 atoms): 1,557 to 3,995 s each on 16 vCPUs (AMD EPYC, Intel Xeon).", "single points in our DFT code, with searches for lower electronic states, by r²SCAN+rVV10, rev-vdW-DF2, RPBE, 4 runs (1 to 80 atoms): 84 to 966 s each on 16 vCPUs (AMD EPYC).", "HSE06+rVV10 single point in our DFT code, started from r²SCAN+rVV10's, with searches for lower electronic states, 4 runs (1 to 80 atoms): 16 to 48 s each on one H200.", "single points in our DFT code, with searches for lower electronic states, by r²SCAN+rVV10 (79 atoms): 1,096 s on 16 vCPUs (Intel Xeon).", "r²SCAN+rVV10 relaxation of the solid metal in our DFT code (1 atoms): 20 s on 8 vCPUs (AMD EPYC)."]}